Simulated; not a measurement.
{"fragment": "(CH3)2NNH2", "formula": "C2H8N2", "covered_by": "PF3*, 3 in the cell, or 2.9 a nm²", "face": "Ru(0001)", "about": "Part of a network of reactions for the thermal atomic layer deposition of Ru on itself. The slab was cut from the crystal at rev-vdW-DF2's lattice (a = 2.711, c = 4.276 Å), and is 6.4 Å thick, with its lowest 50% of atoms held. In rev-vdW-DF2's tests of this slab with Cl, CO and an adatom, a finer k-mesh than the energies' moved an energy of adsorption by up to 0.01 eV (0.5%), a wider cell (where the site was the same) by 0.01 eV (0.6%), and more held layers by 0.07 eV (3.3%), where the percentages are of those energies' mean size.", "method": "Plane-wave PAW DFT in our DFT code. rev-vdW-DF2 made the structures and vibrations, from starts that learned potentials proposed, and r²SCAN+rVV10, optB88-vdW and RPBE are single points on those structures. optB88-vdW is close kin to rev-vdW-DF2, so their agreement shows little. RPBE has no dispersion, so it binds large fragments too weakly, to the slab and to each other. A star marks what is adsorbed. Energies are electronic, with no zero-point energy unless they say so. PET-MAD ran with D3 dispersion. The slab is Ru64, with its lowest 32 atoms held, in a cell of 1.02 nm² by 22.5 Å, with a dipole correction. Its k-mesh is 2×2 shifted for structures and 3×3 shifted for energies, which are extrapolated from a Gaussian smearing of 0.2 eV. Each energy had a search for lower electronic states. rev-vdW-DF2's also tested for a magnet, and the other methods have spin only where it found one. In a bond or a structure the slab's atoms are marked (s) and the layer's (l), and z is from the slab's highest atom under the layer alone. Atoms count as bonded within 1.22 times the sum of their covalent radii plus 0.1 Å, and hollows of different stacking aren't told apart. Wavenumbers are with the slab held still, so by the reduced mass the stretch of a bond to one of its atoms is too low, by up to about half where that atom is much the lighter. The layer is held still too, so the stretch of a heavy atom's bond to one of its light atoms can be several times too low. The layer's copies are spectators, and whatever the equation names is added to them. Every structure has that same count, which stay whole on the slab but are arranged anew, and its energy is taken against the layer alone, as its own search arranged it, which needn't be the lowest way. What is added can squeeze the spectators into the rest of a small cell, which can cost more than on a wide face at this coverage. Only a metal atom that is added, bare or in a complex, may bond to spectators, and not if one of its ligands is their like. Any other bond to one counts as another species, and so as another step. Whether such a layer would form, or last at a process's temperature, isn't tested here.", "the_layer_alone_in_rev-vdW-DF2": {"copies_by_their_bonds": {"P to 1 Ru": 3}}, "known_errors": ["Against 9 binding energies of H, O and small molecules on Ru, Rh and Ir, derived from measurements, the mean absolute error was 0.33 eV (29% of the mean size) in rev-vdW-DF2, 0.49 (43%) in r²SCAN+rVV10, 0.33 (29%) in optB88-vdW and 0.29 (25%) in RPBE. In rev-vdW-DF2, all of them were too strong. RPBE's error is mostly that of NH₃ and two alkanes, which it binds too weakly or not at all. In rev-vdW-DF2, 7 differences between them of over 0.2 eV (0.61 on average) were 25% off, and 100% had the right sign. So rev-vdW-DF2 missed our pass mark (0.2 eV and 25%, with differences under 50% off and 85% right in sign). Trends between faces are barely tested. No measured case had a halogen, a precursor or a large ligand, or was on Mo or a compound.", "That check is of clean faces. Among spectators only two values were checked, water's binding among O on Ru and CO's barrier to burning among O on Rh (with 0.44 of a layer, against the measured 0.5), and the mean absolute error was 0.18 eV (20% of the mean size) in rev-vdW-DF2, 0.33 (37%) in r²SCAN+rVV10, 0.18 (21%) in optB88-vdW and 0.27 (30%) in RPBE. These are too few for a pass.", "A lower arrangement may exist. A fragment that is no step's reactant has seldom had such a start.", "Of 161 random states and tops on covered faces, a search twice as long from another seed found one lower by over 0.1 eV for 29 (18%), by 1.12 eV at most, and only a higher one for 25. It found one for 1 of the 2 that had none.", "In 14 random cases with no spin in the narrower cells, VASP's r²SCAN+rVV10 gave the saddles' heights over their two ends within 0.008 eV of this program's on average (1.0% of their mean size), and 0.04 eV at worst."], "search": "The learned potential PET-MAD relaxed 72 starts, and then 32 changes to the lowest. Some were set aside, as a spectator broke up (3 starts). Another learned potential relaxed the lowest again. DFT relaxed 4 of the proposed structures.", "reaction": "(CH3)2NNH2(g) → (CH3)2NNH2*", "its_energy_eV": {"covered": {"rev-vdW-DF2": -2.14, "r²SCAN+rVV10": -2.35, "optB88-vdW": -2.23, "RPBE": -0.58, "range": "1.77 eV, 97% of their mean size (0.21 eV without RPBE)", "signs": "agree"}, "clean": {"rev-vdW-DF2": -1.81, "r²SCAN+rVV10": -2.06, "optB88-vdW": -1.81, "RPBE": -0.49}}, "rise_from_the_clean_face_eV": {"rev-vdW-DF2": -0.34, "r²SCAN+rVV10": -0.28, "optB88-vdW": -0.42, "RPBE": -0.09, "range": "0.33 eV, 117% of their mean size (0.14 eV without RPBE)", "signs": "agree"}, "in_rev-vdW-DF2": {"bonded": "N to 1 Ru (×2)", "bonded_on_the_clean_face": "N to 1 Ru (×2)", "bonds_to_the_slab_Å": {"N5–Ru(s)": [2.28], "N10–Ru(s)": [2.2]}, "own_bonds_Å": {"C1–N5": 1.48, "N5–C6": 1.48, "N5–N10": 1.49}, "bader_charge_e": 0.28, "bader_charges_e": {"C1": 0.28, "N5": -0.65, "C6": 0.28, "N10": -0.7}, "work_function_eV": {"the_layer_alone": 5.68, "with_it": 4.63}, "wavenumbers_cm-1": "84 104 122 201 205 284 297 366 417 433 525 537 764 910 969 1064 1083 1108 1159 1186 1300 1372 1397 1398 1414 1423 1431 1555 2892 2904 2962 2981 3032 3038 3297 3377", "to_the_nearest_spectators_Å": ["H12–F(l) 2.41", "H11–F(l) 2.57", "N10–F(l) 2.77"], "structure_Å": "C1 0.00 0.00 2.87; H2 -0.18 0.34 3.90; H3 0.49 -0.98 2.87; H4 -0.96 -0.10 2.33; N5 0.88 0.95 2.15; C6 2.13 1.12 2.92; H7 2.66 0.16 2.93; H8 2.78 1.86 2.42; H9 1.91 1.44 3.96; N10 0.18 2.26 2.06; H11 -0.70 2.21 2.58; H12 0.76 2.98 2.51; Ru(s) 1.19 0.47 -0.06; Ru(s) -0.13 2.77 -0.06; F(l) 2.45 4.64 2.94; F(l) -3.15 1.54 2.96; F(l) -1.18 4.38 3.22"}, "run_times": ["a search for a fragment's layers with the learned potential PET-MAD (96 atoms): 1,696 s on 16 vCPUs (AMD EPYC).", "anneals by molecular dynamics, and relaxations with a learned potential, and not DFT (76 atoms): 89 s on one shared H100.", "relaxations with a learned potential, and not DFT, 2 runs (76 to 88 atoms): 2 to 6 s each on one shared H100.", "rev-vdW-DF2 relaxation of a slab in our DFT code, 8 runs (76 to 88 atoms): 71 to 400 s each on 16 vCPUs (AMD EPYC, Intel Xeon).", "rev-vdW-DF2 single point on a slab in our DFT code, with a search for lower electronic states, 3 runs (76 to 88 atoms): 54 to 270 s each on 16 vCPUs (AMD EPYC, Intel Xeon).", "a search for a fragment's poses with the learned potential PET-MAD (76 atoms): 376 s on 16 vCPUs (AMD EPYC).", "a search for a fragment's poses among spectators with the learned potential PET-MAD (88 atoms): 1,098 s on 16 vCPUs (Intel Xeon).", "r²SCAN+rVV10 single point on a slab in our DFT code, with a search for lower electronic states, 2 runs (76 to 88 atoms): 126 to 219 s each on 16 vCPUs (AMD EPYC, Intel Xeon).", "optB88-vdW single point on a slab in our DFT code, with a search for lower electronic states, 2 runs (76 to 88 atoms): 47 to 106 s each on 16 vCPUs (AMD EPYC, Intel Xeon).", "RPBE single point on a slab in our DFT code, with a search for lower electronic states, 2 runs (76 to 88 atoms): 32 to 86 s each on 16 vCPUs (AMD EPYC, Intel Xeon).", "rev-vdW-DF2 force constants of an adsorbate by finite differences in our DFT code, 2 runs (88 atoms): 516 to 639 s each on 16 vCPUs (AMD EPYC)."]}